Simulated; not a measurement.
{"formula": "Ti5IrZn2", "space_group": "I4/mmm", "property": "Bader charges", "method": {"name": "r²SCAN, with Bader's analysis of the density", "program": "our DFT code", "known_error": "In our tests on over 100 crystals, our DFT code's and VASP's mean charges of an element differed by 0.01 e in the median, and by about 0.3 e at most, in perchlorates, where our DFT code's match a calculation with all the electrons."}, "notes": ["Sites are numbered by element in the order of the structure's list, and are given only where an element's atoms differ by 0.05 e or more.", "A Bader charge is not an oxidation state: in a salt it's usually smaller, and in an alloy it also counts how the atoms share the space.", "Our own script averages the atoms' charges, and gives any maximum of the density on a bond between two like atoms of a non-metal or metalloid to those atoms.", "Electrons between the atoms, as in an electride, count as an atom's unless the density has a maximum there.", "The values leave out spin–orbit coupling.", "The remaining notes are on the crystal's structure and ground state.", "r²SCAN can give a metal moments that are too large, or that the real one lacks, and can choose the wrong order."], "values": {"mean_charges_e": {"Ti": 1.03, "Ir": -2.97, "Zn": -1.09}, "charges_of_unlike_sites_e": {"Ti1": 0.62, "Ti2": 1.13}, "mean_basin_volumes_Å3": {"Ti": 11.7, "Ir": 28.1, "Zn": 18.7}}, "structure": {"cell": {"a": 4.458, "c": 12.477}, "sites": [["Ti", "2a", 0, 0, 0], ["Ti", "8g", 0, 0.5, 0.1241], ["Ir", "2b", 0, 0, 0.5], ["Zn", "4e", 0, 0, 0.2463]], "relaxed_in": "r²SCAN", "starting_structure": "a calculated one from the Alexandria database"}, "ground_state": {"method": "r²SCAN", "program": "our DFT code", "energy_above_hull_meV_per_atom": 40, "magnetic_order": "antiferromagnetic"}, "run_times": {"this_property": ["Our DFT code, r²SCAN single point with Bader charges (16 atoms, 392 k-points, spin-polarised): 64 s on 16 vCPUs (AMD EPYC)."]}}